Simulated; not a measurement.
{"formula": "Li3Sc3TiSe8", "space_group": "R-3m", "property": "orbital make-up of the electronic states", "method": {"name": "r²SCAN, with Löwdin's projections of the states", "program": "our DFT code", "known_error": "In our tests on 61 crystals, our DFT code and VASP agreed within 0.05 eV on a centre and 1 point on a share nine times in ten, but another choice of orbitals often changes a share by 10 to 60% of itself, and typically moves a centre by 0.1 eV, or by 0.3 for an early metal's d and 0.7 for a metal's p."}, "notes": ["Our DFT code projects the states on free atoms' orbitals, made orthogonal by Löwdin's method, and our own script averages over energy, so counts and shares are approximate.", "A shell's centre is the mean energy of the middle 80% of its filled states, over all its element's atoms, and its marks are the means around their 10% and 90% points. Its count includes its share of the bonds, so a formally empty shell has one too.", "Energies are from the valence-band top, and states are counted down to −17 eV. A shell may have gaps between its marks, so its centre is a mean and needn't be a level. Weight in a distant band can pull a mark far out, and the centre too.", "The shares of the highest filled and the lowest empty state are means over any states that are degenerate with them. Those within 0.3 eV can differ, since a flatter band nearby can outweigh that state.", "The rest of the states lies in shells that aren't named, such as most elements' outer s, or in no orbital, as between the atoms. Most metals' empty p shells aren't projected on, so their neighbours' counts and shares take in part of that weight.", "The d shell of Sc is wide enough to take in part of the neighbours' states, so its weight in the filled states can be too high.", "These states are calculated without spin–orbit coupling, which would split Se 4p."], "values": {"filled_shells": {"Sc 3d": {"electrons_per_atom": 1.6, "centre_eV": null, "lower_mark_eV": null, "upper_mark_eV": -1.3}, "Ti 3d": {"electrons_per_atom": 2.5, "centre_eV": -2.66, "lower_mark_eV": null, "upper_mark_eV": -1.6}, "Se 4p": {"electrons_per_atom": 4.8, "centre_eV": -2.41, "lower_mark_eV": -3.9, "upper_mark_eV": -1.0}}, "shares_within_0.3_eV_of_the_valence_band_top_percent": {"Se 4p": 94, "Sc 3d": 3, "Ti 3d": 2, "the rest": 1}, "shares_within_0.3_eV_of_the_conduction_band_bottom_percent": {"Ti 3d": 73, "Sc 3d": 12, "Se 4p": 10, "the rest": 4}, "shares_of_the_highest_filled_state_percent": {"Se 4p": 99, "the rest": 1}, "shares_of_the_lowest_empty_state_percent": {"Ti 3d": 62, "Sc 3d": 25, "Se 4p": 9, "the rest": 4}}, "structure": {"cell": {"a": 7.617, "c": 19.271}, "sites": [["Li", "9d", 0.5, 0, 0.5], ["Sc", "9e", 0.5, 0, 0], ["Ti", "3a", 0, 0, 0], ["Se", "6c", 0, 0, 0.2524], ["Se", "18h", 0.1606, 0.8394, 0.078]], "relaxed_in": "r²SCAN", "starting_structure": "a calculated one from the Alexandria database"}, "ground_state": {"method": "r²SCAN", "program": "our DFT code", "energy_above_hull_meV_per_atom": 15, "magnetic_order": "none"}, "notes_on_the_results": {"notes": ["Part of Sc 3d lies far down, among the s bands, which pull its lower mark down to −8.5 eV, and can pull its centre too, which comes out at −2.62 eV, so neither is given as a value.", "Part of Ti 3d lies far down, among the s bands, which pull its lower mark down to −6.3 eV, so that isn't given as a value.", "The remaining notes are on the crystal's structure and ground state.", "At its size, the gap in r²SCAN is typically 20 to 40% too narrow, by our tests, and can be under half the real one."]}, "run_times": {"this_property": ["Our DFT code, r²SCAN single point with density of states (15 atoms, 5×5×5 k-mesh, 9×9×9 k-mesh for the density of states): 22 s on 16 vCPUs (Intel Xeon)."]}}